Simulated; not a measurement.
{"formula": "HgCdZnF6", "space_group": "P-31c", "property": "electric field gradients and quadrupole couplings", "method": {"name": "r²SCAN", "program": "dft", "known_error": "These runs use's own PAW data, which differ from the ground state's."}, "notes": ["The gradients are for atoms at rest. Vzz is the tensor's principal value of largest size. A coupling is the size of eQVzz/h, for the isotope's tabulated quadrupole moment Q (Stone, IAEA, INDC(NDS)-0833, 2021).", "Spin–orbit coupling is left out, which can move the gradients at and beside Hg. In our tests it moved some heavy elements' by next to nothing, and Bi's in Bi₂Se₃ by over half.", "We haven't compared a gradient at Hg with measurement, so the known error doesn't cover it.", "The remaining notes are on the crystal's structure and ground state.", "The gap of a halide in r²SCAN is typically 25 to 35% too narrow, by our tests.", "With spin–orbit coupling a gap in r²SCAN is usually too narrow, so it needn't be nearer the real one than the gap without."], "structure": {"cell": {"a": 5.623, "c": 9.17}, "sites": [["Hg", "2c", "1/3", "2/3", 0.25], ["Cd", "2b", 0, 0, 0], ["Zn", "2d", "2/3", "1/3", 0.25], ["F", "12i", 0.0378, 0.3564, 0.6295]], "relaxed_in": "r²SCAN", "starting_structure": "a calculated one from the Alexandria database"}, "values": {"sites": {"Hg": {"Vzz_1e21_V_per_m2": 12.7, "asymmetry": 0.0, "Vzz_axis": "along c", "isotope": "201Hg", "quadrupole_coupling_size_MHz": 119, "highest_NQR_line_MHz": 59.3}, "Cd": {"Vzz_1e21_V_per_m2": 3.2, "asymmetry": 0.0}, "Zn": {"Vzz_1e21_V_per_m2": 1.08, "asymmetry": 0.0, "isotope": "67Zn", "quadrupole_coupling_size_MHz": 3.2, "highest_NQR_line_MHz": 0.959}, "F": {"Vzz_1e21_V_per_m2": -8.42, "asymmetry": 0.42}}}, "ground_state": {"method": "r²SCAN", "program": "dft", "energy_above_hull_meV_per_atom": 53, "magnetic_order": "none"}, "run_times": {"this_property": ["r²SCAN single point with electric field gradients (18 atoms, 196 k-points): 34 s on 4 vCPUs (Intel Xeon)."]}}